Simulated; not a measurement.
{"material": "amorphous Zr₁O₁.₂₂N₀.₅₂ on Si₃Ge", "family": "amorphous insulators on silicon, germanium and other cubic channels", "design": {"channel": "Si3Ge", "host": "Zr", "guest": null, "share": 0.2, "nitrogen": 0.3}, "what": "one periodic stack of amorphous Zr₁O₁.₂₂N₀.₅₂ and Si₃Ge(001), with two interfaces", "formula": "Zr42Ge24N26O61Si64", "method": "A stack is periodic, with two abrupt interfaces on Si₃Ge(001), and has no native oxide, interlayer, hydrogen or fixed charge. The insulator has just enough extra anions to take the electrons of the faces' cut bonds. The channel is an unstrained, ordered cell of eight atoms, and not a random alloy. The insulator was melted and quenched between the faces by the learned potential PET-MAD, with every mass set to 25 u, under restraints that keep the channel whole, its back bonds free of anions, the anions apart and the film unpolarised. Then r²SCAN relaxed it for up to about eight steps at one k-point, with the channel's inner planes held, and lined up the two sides by the potentials at their atoms. The insulator's edges are medians over 6 cells of the glass alone, which PET-MAD quenched and r²SCAN relaxed. They are from PBE0 with 1/ε∞ of exact exchange, in one snapshot of PET-MAD's zero-point and 300 K vibrations. The channel's edges are HSE06's at r²SCAN's lattice, with the valence edge raised as spin–orbit coupling raises r²SCAN's. The code is our DFT code, but for the channel's lattice and spin–orbit shift and the glass's ε∞, which are VASP's.", "check_against_measurements": {"summary": "This method failed its check, against internal photoemission from one group on 12 channels and photoemission from seven groups on silicon. Between channels, a change in the insulator's conduction edge over the channel's valence edge was 0.68 eV off (root mean square), where 0.5 was allowed and predicting no change gives 0.70. A change of insulator was 0.69 eV off for electrons, against 0.64, and 0.87 for holes, against 0.92. Without silica, both were about twice as far off as predicting no change. Against internal photoemission, the conduction edges of insulators other than silica lay 0.5 eV too low on silicon, on average, and 0.5 eV too high on germanium. Barriers for holes were 0.7 eV too high on average, and Al₂O₃'s and HfO₂'s on silicon 0.9 to 2.3 eV too high. Nine of the alloy channels weren't compared, SiGe among them. The channel's gap, which the barrier for electrons subtracts, is unchecked, as are the density, the permittivity and the bonds.", "properties": {}}, "caveats": ["The potential feels no long-range field, and it sets where the ions near the interface end up, and so the interface's dipole. Melting eight pairs again in r²SCAN moved their mean barriers by up to 0.7 eV, and the standard errors leave that out.", "A stack has a gap if r²SCAN gives it over 0.3 eV at its one k-point. The others are averaged in, and the mean is unsound if they are the majority.", "By our own rule, a cell is partly crystallised if its cations' strongest Bragg peak is over half a perfect crystal's. Glassy ones have 0.15 to 0.4 of it, and some lie between.", "The hybrid's gaps of these glasses can miss those of real films by about 2 eV either way. Silica's is 9.9 eV against a measured 8.9 (Afanas'ev and Stesmans, 2000)."], "against_photoemission": "This very pair wasn't compared. In the check's ZrO₂ on Si, the insulator's conduction edge over the channel's valence edge is 0.57 eV below the median of 3 series of measurements (whose values span 1.0 eV), and the barrier for holes is 0.30 eV above the median of 3 series of measurements (whose values span 0.6 eV). Nitrogen moves the valence edge, and this design may miss by another amount.", "this_stack": {"electron_barrier_ev": null, "hole_barrier_ev": null, "r2scan_gap_at_one_k_point_ev": 0.03}, "mean_of_all_stacks": {"electron_barrier_ev": null, "hole_barrier_ev": null, "percent_with_a_gap": 80.0}, "partly_crystallised": false, "strongest_bragg_peak_of_the_cations": 0.271, "mean_atom_of_the_channel_faces": {"bonds_to_insulator_anions": 1.875, "bonds_to_insulator_cations": 0.0, "bonds_along_the_face": 0.125, "share_with_under_four_bonds": 0.0}, "largest_force_left_ev_angstrom": 0.112, "quench_ps": 13.8, "structure_from_learned_potential": {"lattice_angstrom": [[10.99, 0.0, 0.0], [0.0, 10.99, 0.0], [0.0, 0.0, 29.755]], "sites_fractional": [["Si", 0.9723, 0.9741, 0.4713], ["Si", 0.2747, 0.2635, 0.4625], ["Si", 0.9855, 0.4919, 0.4625], ["Si", 0.2954, 0.7647, 0.47], ["Si", 0.4711, 0.9982, 0.4601], ["Si", 0.7793, 0.2882, 0.4702], ["Si", 0.4958, 0.4569, 0.4665], ["Si", 0.7783, 0.7402, 0.4617], ["Ge", 0.1266, 0.3737, 0.4193], ["Si", 0.3695, 0.1277, 0.4119], ["Ge", 0.1301, 0.867, 0.4259], ["Si", 0.3899, 0.6181, 0.4219], ["Ge", 0.6307, 0.3608, 0.4161], ["Si", 0.8806, 0.1303, 0.4243], ["Ge", 0.6244, 0.8701, 0.4224], ["Si", 0.8834, 0.618, 0.4113], ["Si", 0.0014, 0.247, 0.3723], ["Ge", 0.2418, 0.9952, 0.3706], ["Si", 0.0058, 0.7534, 0.3707], ["Ge", 0.253, 0.5041, 0.3721], ["Si", 0.5005, 0.2469, 0.3682], ["Ge", 0.7513, 0.0038, 0.374], ["Si", 0.5032, 0.7467, 0.372], ["Ge", 0.7473, 0.4977, 0.3686], ["Si", 0.1236, 0.1264, 0.3232], ["Si", 0.3764, 0.3736, 0.3232], ["Si", 0.1236, 0.6264, 0.3232], ["Si", 0.3764, 0.8736, 0.3232], ["Si", 0.6236, 0.1264, 0.3232], ["Si", 0.8764, 0.3736, 0.3232], ["Si", 0.6236, 0.6264, 0.3232], ["Si", 0.8764, 0.8736, 0.3232], ["Si", 0.9986, 0.0014, 0.278], ["Si", 0.2514, 0.2486, 0.278], ["Si", 0.9986, 0.5014, 0.278], ["Si", 0.2514, 0.7486, 0.278], ["Si", 0.4986, 0.0014, 0.278], ["Si", 0.7514, 0.2486, 0.278], ["Si", 0.4986, 0.5014, 0.278], ["Si", 0.7514, 0.7486, 0.278], ["Ge", 0.1236, 0.3736, 0.2319], ["Si", 0.3764, 0.1264, 0.2319], ["Ge", 0.1236, 0.8736, 0.2319], ["Si", 0.3764, 0.6264, 0.2319], ["Ge", 0.6236, 0.3736, 0.2319], ["Si", 0.8764, 0.1264, 0.2319], ["Ge", 0.6236, 0.8736, 0.2319], ["Si", 0.8764, 0.6264, 0.2319], ["Si", 0.9986, 0.2486, 0.1847], ["Ge", 0.2514, 0.0014, 0.1847], ["Si", 0.9986, 0.7486, 0.1847], ["Ge", 0.2514, 0.5014, 0.1847], ["Si", 0.4986, 0.2486, 0.1847], ["Ge", 0.7514, 0.0014, 0.1847], ["Si", 0.4986, 0.7486, 0.1847], ["Ge", 0.7514, 0.5014, 0.1847], ["Si", 0.1236, 0.1264, 0.1385], ["Si", 0.3764, 0.3736, 0.1385], ["Si", 0.1236, 0.6264, 0.1385], ["Si", 0.3764, 0.8736, 0.1385], ["Si", 0.6236, 0.1264, 0.1385], ["Si", 0.8764, 0.3736, 0.1385], ["Si", 0.6236, 0.6264, 0.1385], ["Si", 0.8764, 0.8736, 0.1385], ["Si", 0.9985, 0.0026, 0.0909], ["Si", 0.2523, 0.2495, 0.0905], ["Si", 0.9964, 0.5044, 0.0931], ["Si", 0.2468, 0.7556, 0.0937], ["Si", 0.4967, 0.0031, 0.0932], ["Si", 0.7499, 0.2548, 0.0926], ["Si", 0.4939, 0.5059, 0.0918], ["Si", 0.7484, 0.7546, 0.0914], ["Ge", 0.1207, 0.3782, 0.0464], ["Si", 0.3846, 0.1295, 0.0437], ["Ge", 0.1283, 0.8786, 0.0438], ["Si", 0.3746, 0.6421, 0.0472], ["Ge", 0.6196, 0.3815, 0.0455], ["Si", 0.8767, 0.1335, 0.0457], ["Ge", 0.6221, 0.8837, 0.0449], ["Si", 0.88, 0.6362, 0.0464], ["Si", 0.9785, 0.2776, 0.998], ["Ge", 0.2831, 0.981, 0.9936], ["Si", 0.0156, 0.7415, 0.9968], ["Ge", 0.2301, 0.531, 0.0011], ["Si", 0.5404, 0.2227, 0.9985], ["Ge", 0.7032, 0.0615, 0.0026], ["Si", 0.4847, 0.7728, 0.9966], ["Ge", 0.7643, 0.4994, 0.9982], ["N", 0.8614, 0.3702, 0.986], ["O", 0.4988, 0.0325, 0.8653], ["O", 0.0891, 0.8412, 0.7712], ["Zr", 0.9759, 0.4018, 0.6222], ["Zr", 0.5103, 0.9242, 0.7364], ["Zr", 0.3751, 0.1714, 0.8238], ["Zr", 0.6409, 0.4122, 0.8242], ["O", 0.0099, 0.2621, 0.6829], ["N", 0.1401, 0.7422, 0.6021], ["O", 0.1457, 0.0753, 0.6197], ["Zr", 0.1373, 0.1607, 0.9032], ["Zr", 0.6361, 0.1641, 0.8974], ["N", 0.8285, 0.7866, 0.6175], ["Zr", 0.3578, 0.9246, 0.8979], ["N", 0.5745, 0.4792, 0.516], ["O", 0.6582, 0.0078, 0.777], ["O", 0.267, 0.4838, 0.8615], ["Zr", 0.7048, 0.9922, 0.6546], ["Zr", 0.3949, 0.3913, 0.9039], ["N", 0.6692, 0.8312, 0.7019], ["N", 0.4855, 0.4012, 0.6902], ["O", 0.0294, 0.6, 0.7967], ["N", 0.5792, 0.092, 0.6911], ["N", 0.3244, 0.3033, 0.7709], ["N", 0.9753, 0.5585, 0.5878], ["Zr", 0.4047, 0.073, 0.6351], ["O", 0.2389, 0.049, 0.8429], ["O", 0.7557, 0.0324, 0.8566], ["O", 0.8399, 0.0328, 0.7062], ["O", 0.2527, 0.8144, 0.8568], ["O", 0.384, 0.885, 0.4807], ["O", 0.4302, 0.0805, 0.7674], ["Zr", 0.6528, 0.7259, 0.6414], ["O", 0.3642, 0.9355, 0.5882], ["Zr", 0.347, 0.3769, 0.6355], ["Zr", 0.5274, 0.2335, 0.5449], ["N", 0.2386, 0.0324, 0.9379], ["O", 0.609, 0.2795, 0.7693], ["O", 0.3144, 0.5233, 0.5833], ["O", 0.6743, 0.5833, 0.6876], ["N", 0.7342, 0.043, 0.9423], ["N", 0.2743, 0.6046, 0.7739], ["Zr", 0.6463, 0.4243, 0.6527], ["Zr", 0.1133, 0.6016, 0.7321], ["O", 0.1141, 0.6383, 0.9792], ["Zr", 0.1797, 0.2746, 0.7203], ["N", 0.0322, 0.262, 0.945], ["O", 0.0654, 0.5678, 0.4983], ["O", 0.949, 0.007, 0.7947], ["Zr", 0.8619, 0.9269, 0.9105], ["Zr", 0.9881, 0.6928, 0.6418], ["Zr", 0.6785, 0.6658, 0.7522], ["O", 0.2911, 0.2533, 0.8802], ["N", 0.7678, 0.2893, 0.8702], ["O", 0.5657, 0.1136, 0.5955], ["O", 0.7387, 0.7952, 0.8813], ["O", 0.5163, 0.383, 0.6014], ["N", 0.9845, 0.5096, 0.6807], ["N", 0.9653, 0.002, 0.5288], ["O", 0.6573, 0.5719, 0.5973], ["Zr", 0.0076, 0.0821, 0.6636], ["Zr", 0.6377, 0.6371, 0.9044], ["O", 0.4568, 0.6805, 0.6306], ["O", 0.5837, 0.8917, 0.6203], ["Zr", 0.6284, 0.8958, 0.8367], ["N", 0.5225, 0.2554, 0.9433], ["O", 0.8666, 0.2404, 0.7734], ["O", 0.5141, 0.2798, 0.8503], ["Zr", 0.8965, 0.6563, 0.8377], ["O", 0.351, 0.2179, 0.5853], ["Zr", 0.2055, 0.9108, 0.7211], ["Zr", 0.8554, 0.8362, 0.551], ["Zr", 0.7278, 0.1542, 0.7436], ["Zr", 0.8956, 0.3998, 0.7295], ["O", 0.5613, 0.6876, 0.9628], ["O", 0.0754, 0.3978, 0.7605], ["O", 0.7339, 0.5684, 0.8466], ["N", 0.8657, 0.4137, 0.4871], ["O", 0.8495, 0.0781, 0.6213], ["O", 0.3928, 0.3468, 0.4842], ["Zr", 0.1523, 0.6005, 0.5583], ["Zr", 0.3087, 0.7901, 0.632], ["O", 0.8085, 0.7666, 0.7878], ["Zr", 0.9123, 0.8773, 0.7428], ["O", 0.5413, 0.5358, 0.7803], ["O", 0.4907, 0.7887, 0.8705], ["O", 0.9783, 0.8006, 0.865], ["N", 0.7621, 0.5358, 0.9376], ["Zr", 0.5299, 0.9287, 0.5534], ["N", 0.3935, 0.8695, 0.9675], ["N", 0.5058, 0.0783, 0.5075], ["O", 0.941, 0.8233, 0.9605], ["O", 0.7798, 0.684, 0.5147], ["O", 0.7563, 0.3149, 0.6936], ["O", 0.7266, 0.9579, 0.5496], ["O", 0.9824, 0.5138, 0.8751], ["O", 0.7887, 0.3773, 0.6034], ["Zr", 0.8448, 0.1292, 0.5554], ["O", 0.2068, 0.2019, 0.5051], ["O", 0.1606, 0.3556, 0.6083], ["O", 0.5303, 0.7509, 0.5438], ["N", 0.9974, 0.0407, 0.8817], ["O", 0.1418, 0.0908, 0.7227], ["O", 0.2746, 0.6987, 0.5178], ["O", 0.033, 0.9105, 0.6847], ["Zr", 0.1628, 0.1982, 0.5709], ["O", 0.9811, 0.2425, 0.5733], ["Zr", 0.0929, 0.9214, 0.835], ["Zr", 0.3844, 0.4759, 0.7483], ["Zr", 0.8862, 0.3891, 0.9147], ["O", 0.3357, 0.864, 0.768], ["O", 0.785, 0.5013, 0.7675], ["Zr", 0.3746, 0.7306, 0.8114], ["Zr", 0.1156, 0.4499, 0.8312], ["O", 0.3148, 0.4651, 0.9568], ["O", 0.1986, 0.7314, 0.6902], ["O", 0.9522, 0.7133, 0.7151], ["O", 0.5305, 0.5005, 0.877], ["O", 0.0418, 0.28, 0.8498], ["N", 0.3605, 0.9276, 0.6797], ["O", 0.8771, 0.8522, 0.4736], ["Zr", 0.4853, 0.5869, 0.5655], ["Zr", 0.4663, 0.2264, 0.7225], ["N", 0.5522, 0.7847, 0.7842], ["Zr", 0.8989, 0.1554, 0.8369], ["Zr", 0.7577, 0.4722, 0.5441], ["N", 0.7182, 0.2535, 0.5236], ["N", 0.3258, 0.2136, 0.6751], ["O", 0.2441, 0.4536, 0.6959]]}, "structure_after_r2scan": {"lattice_angstrom": [[10.99, 0.0, 0.0], [0.0, 10.99, 0.0], [0.0, 0.0, 29.755]], "sites_fractional": [["Si", 0.97, 0.9732, 0.4713], ["Si", 0.2705, 0.2603, 0.4615], ["Si", 0.9789, 0.4938, 0.4626], ["Si", 0.2952, 0.7577, 0.4699], ["Si", 0.4676, 0.9945, 0.4604], ["Si", 0.776, 0.2869, 0.4703], ["Si", 0.4918, 0.4538, 0.4663], ["Si", 0.7763, 0.742, 0.4613], ["Ge", 0.1226, 0.3743, 0.4193], ["Si", 0.3685, 0.1251, 0.4113], ["Ge", 0.1283, 0.8643, 0.4263], ["Si", 0.3885, 0.6148, 0.4207], ["Ge", 0.6286, 0.3597, 0.4158], ["Si", 0.879, 0.1293, 0.4239], ["Ge", 0.6221, 0.8691, 0.4223], ["Si", 0.8787, 0.6185, 0.4105], ["Si", 0.9999, 0.2468, 0.3721], ["Ge", 0.2408, 0.9926, 0.3706], ["Si", 0.004, 0.752, 0.3708], ["Ge", 0.2513, 0.5024, 0.3718], ["Si", 0.499, 0.2453, 0.3681], ["Ge", 0.7507, 0.0023, 0.3739], ["Si", 0.5017, 0.7455, 0.3718], ["Ge", 0.7456, 0.4962, 0.3683], ["Si", 0.1236, 0.1264, 0.3232], ["Si", 0.3764, 0.3736, 0.3232], ["Si", 0.1236, 0.6264, 0.3232], ["Si", 0.3764, 0.8736, 0.3232], ["Si", 0.6236, 0.1264, 0.3232], ["Si", 0.8764, 0.3736, 0.3232], ["Si", 0.6236, 0.6264, 0.3232], ["Si", 0.8764, 0.8736, 0.3232], ["Si", 0.9986, 0.0014, 0.278], ["Si", 0.2514, 0.2486, 0.278], ["Si", 0.9986, 0.5014, 0.278], ["Si", 0.2514, 0.7486, 0.278], ["Si", 0.4986, 0.0014, 0.278], ["Si", 0.7514, 0.2486, 0.278], ["Si", 0.4986, 0.5014, 0.278], ["Si", 0.7514, 0.7486, 0.278], ["Ge", 0.1236, 0.3736, 0.2319], ["Si", 0.3764, 0.1264, 0.2319], ["Ge", 0.1236, 0.8736, 0.2319], ["Si", 0.3764, 0.6264, 0.2319], ["Ge", 0.6236, 0.3736, 0.2319], ["Si", 0.8764, 0.1264, 0.2319], ["Ge", 0.6236, 0.8736, 0.2319], ["Si", 0.8764, 0.6264, 0.2319], ["Si", 0.9986, 0.2486, 0.1847], ["Ge", 0.2514, 0.0014, 0.1847], ["Si", 0.9986, 0.7486, 0.1847], ["Ge", 0.2514, 0.5014, 0.1847], ["Si", 0.4986, 0.2486, 0.1847], ["Ge", 0.7514, 0.0014, 0.1847], ["Si", 0.4986, 0.7486, 0.1847], ["Ge", 0.7514, 0.5014, 0.1847], ["Si", 0.1236, 0.1264, 0.1385], ["Si", 0.3764, 0.3736, 0.1385], ["Si", 0.1236, 0.6264, 0.1385], ["Si", 0.3764, 0.8736, 0.1385], ["Si", 0.6236, 0.1264, 0.1385], ["Si", 0.8764, 0.3736, 0.1385], ["Si", 0.6236, 0.6264, 0.1385], ["Si", 0.8764, 0.8736, 0.1385], ["Si", 0.9981, 0.002, 0.0912], ["Si", 0.2518, 0.2488, 0.0905], ["Si", 0.9971, 0.5028, 0.0929], ["Si", 0.2462, 0.7545, 0.0936], ["Si", 0.4969, 0.0016, 0.0931], ["Si", 0.7498, 0.2559, 0.0925], ["Si", 0.4935, 0.5049, 0.0921], ["Si", 0.7484, 0.7542, 0.0916], ["Ge", 0.1195, 0.3748, 0.0454], ["Si", 0.3822, 0.1268, 0.0435], ["Ge", 0.1257, 0.8766, 0.0436], ["Si", 0.3727, 0.6384, 0.0473], ["Ge", 0.6172, 0.3801, 0.0448], ["Si", 0.875, 0.1311, 0.0462], ["Ge", 0.6214, 0.8806, 0.0442], ["Si", 0.8779, 0.6334, 0.0467], ["Si", 0.975, 0.273, 0.9976], ["Ge", 0.2822, 0.9766, 0.9943], ["Si", 0.0134, 0.7372, 0.9973], ["Ge", 0.228, 0.5298, 0.0009], ["Si", 0.5377, 0.2185, 0.9986], ["Ge", 0.7016, 0.0601, 0.003], ["Si", 0.4823, 0.7672, 0.9975], ["Ge", 0.7642, 0.4967, 0.9986], ["N", 0.8577, 0.3652, 0.9863], ["O", 0.4922, 0.0233, 0.866], ["O", 0.0826, 0.8335, 0.7713], ["Zr", 0.9719, 0.3931, 0.622], ["Zr", 0.503, 0.9141, 0.7371], ["Zr", 0.3679, 0.1617, 0.8247], ["Zr", 0.6357, 0.404, 0.8246], ["O", 0.0049, 0.2528, 0.6825], ["N", 0.1327, 0.7388, 0.5999], ["O", 0.1311, 0.0651, 0.6178], ["Zr", 0.1324, 0.152, 0.9039], ["Zr", 0.63, 0.1563, 0.897], ["N", 0.8264, 0.7796, 0.6174], ["Zr", 0.353, 0.9134, 0.8992], ["N", 0.5687, 0.4756, 0.5156], ["O", 0.652, 0.9951, 0.7766], ["O", 0.266, 0.4743, 0.8592], ["Zr", 0.7013, 0.9844, 0.654], ["Zr", 0.391, 0.3835, 0.9042], ["N", 0.6635, 0.8188, 0.7023], ["N", 0.4786, 0.3898, 0.6896], ["O", 0.0232, 0.5896, 0.7969], ["N", 0.571, 0.0811, 0.6906], ["N", 0.3183, 0.2931, 0.7701], ["N", 0.9742, 0.55, 0.5876], ["Zr", 0.4041, 0.0616, 0.6366], ["O", 0.2321, 0.04, 0.8424], ["O", 0.7488, 0.0261, 0.8563], ["O", 0.8324, 0.0223, 0.7058], ["O", 0.2483, 0.8057, 0.8565], ["O", 0.3796, 0.8806, 0.4792], ["O", 0.4238, 0.0701, 0.7681], ["Zr", 0.6484, 0.716, 0.6416], ["O", 0.3622, 0.9266, 0.5884], ["Zr", 0.3413, 0.3658, 0.6357], ["Zr", 0.5216, 0.2244, 0.5472], ["N", 0.2352, 0.0241, 0.9376], ["O", 0.604, 0.2677, 0.7693], ["O", 0.307, 0.518, 0.5844], ["O", 0.6679, 0.5729, 0.6872], ["N", 0.7312, 0.0399, 0.9422], ["N", 0.2667, 0.5959, 0.7724], ["Zr", 0.6398, 0.4142, 0.6529], ["Zr", 0.1039, 0.5901, 0.7323], ["O", 0.1122, 0.6361, 0.9783], ["Zr", 0.1734, 0.2634, 0.7203], ["N", 0.0247, 0.2558, 0.9438], ["O", 0.0581, 0.5745, 0.4971], ["O", 0.9417, 0.9973, 0.7944], ["Zr", 0.8559, 0.9202, 0.9114], ["Zr", 0.9853, 0.6871, 0.643], ["Zr", 0.6723, 0.6566, 0.7525], ["O", 0.2857, 0.2448, 0.8807], ["N", 0.7624, 0.2831, 0.869], ["O", 0.5663, 0.1052, 0.5956], ["O", 0.7325, 0.7888, 0.882], ["O", 0.5104, 0.3741, 0.6007], ["N", 0.976, 0.5012, 0.6803], ["N", 0.9627, 0.9994, 0.5282], ["O", 0.6515, 0.5642, 0.5962], ["Zr", 0.0017, 0.0714, 0.6645], ["Zr", 0.6306, 0.6309, 0.9048], ["O", 0.4535, 0.6746, 0.6293], ["O", 0.5809, 0.8833, 0.6204], ["Zr", 0.6228, 0.8877, 0.8372], ["N", 0.5181, 0.2495, 0.9428], ["O", 0.8616, 0.2295, 0.7728], ["O", 0.5085, 0.2714, 0.8501], ["Zr", 0.8923, 0.6453, 0.8389], ["O", 0.3467, 0.2054, 0.5851], ["Zr", 0.1981, 0.8974, 0.7211], ["Zr", 0.856, 0.8308, 0.5515], ["Zr", 0.7219, 0.143, 0.7446], ["Zr", 0.8872, 0.3889, 0.7295], ["O", 0.5577, 0.681, 0.9633], ["O", 0.0682, 0.3897, 0.7594], ["O", 0.727, 0.5622, 0.8461], ["N", 0.8612, 0.4129, 0.4861], ["O", 0.8448, 0.0728, 0.6209], ["O", 0.3866, 0.346, 0.4816], ["Zr", 0.1456, 0.5936, 0.558], ["Zr", 0.3018, 0.7816, 0.631], ["O", 0.8039, 0.755, 0.7878], ["Zr", 0.9047, 0.8675, 0.7437], ["O", 0.5326, 0.5261, 0.78], ["O", 0.4864, 0.7789, 0.8707], ["O", 0.9725, 0.7917, 0.8649], ["N", 0.7588, 0.53, 0.9372], ["Zr", 0.5282, 0.9208, 0.5537], ["N", 0.3915, 0.8642, 0.968], ["N", 0.5016, 0.0719, 0.508], ["O", 0.9381, 0.8181, 0.9606], ["O", 0.7769, 0.6857, 0.5135], ["O", 0.7492, 0.3041, 0.6936], ["O", 0.724, 0.9495, 0.5495], ["O", 0.9788, 0.5019, 0.8745], ["O", 0.7836, 0.3699, 0.6035], ["Zr", 0.8402, 0.1253, 0.5554], ["O", 0.2032, 0.1973, 0.5036], ["O", 0.1559, 0.3427, 0.6082], ["O", 0.528, 0.7455, 0.5422], ["N", 0.9923, 0.0318, 0.8814], ["O", 0.1363, 0.0789, 0.7211], ["O", 0.2816, 0.6859, 0.5172], ["O", 0.0257, 0.8985, 0.6847], ["Zr", 0.1564, 0.1881, 0.5699], ["O", 0.9761, 0.241, 0.5694], ["Zr", 0.0871, 0.9116, 0.8356], ["Zr", 0.3778, 0.4667, 0.7475], ["Zr", 0.8783, 0.384, 0.915], ["O", 0.3304, 0.8509, 0.7671], ["O", 0.7763, 0.4893, 0.7675], ["Zr", 0.3687, 0.7183, 0.8117], ["Zr", 0.1129, 0.4391, 0.8303], ["O", 0.3101, 0.4627, 0.9556], ["O", 0.1881, 0.7205, 0.6882], ["O", 0.947, 0.7031, 0.7159], ["O", 0.5258, 0.493, 0.8773], ["O", 0.0415, 0.2671, 0.8469], ["N", 0.3536, 0.9163, 0.6793], ["O", 0.8761, 0.8523, 0.4716], ["Zr", 0.476, 0.5832, 0.5645], ["Zr", 0.4605, 0.2159, 0.7236], ["N", 0.5453, 0.7741, 0.7848], ["Zr", 0.8953, 0.1473, 0.8368], ["Zr", 0.7495, 0.4631, 0.5447], ["N", 0.7139, 0.2517, 0.523], ["N", 0.3213, 0.201, 0.675], ["O", 0.2373, 0.4395, 0.6952]]}, "definitions": "The barrier for holes is the channel's valence edge less the insulator's, and that for electrons is the insulator's conduction edge less the channel's. By our own rule, the glass's valence edge passes over one filled level for every 20 anions, which in oxides usually puts it 0.2 to 0.7 eV under the highest, and with nitrogen can put it further. Its conduction edge passes over up to as many empty levels that are spread over fewer than ten atoms.", "notes_on_the_results": {"why_null": "On silicon, melts by this potential put the conduction edges of Al₂O₃, AlN and ZrO₂ 0.9 to 1.7 eV below those from internal photoemission. Si₃Ge wasn't compared, but its faces are mostly silicon, so its barriers are left null too where the cations are mostly Al or mostly Zr."}, "run_times": ["r²SCAN and HSE06 on the channel's crystal in our DFT code (8 atoms): 120 s on 16 vCPUs (Intel Xeon).", "melt, quench and vibrations of the glass with PET-MAD, 6 runs (104 atoms): 971 to 1,063 s each on 4 vCPUs (Intel Xeon).", "r²SCAN relaxation of the glass in our DFT code, 6 runs (104 atoms): 170 to 737 s each on 16 vCPUs (AMD EPYC, Intel Xeon).", "levels of the glass in our DFT code, once with HSE06 and twice with dielectric-dependent PBE0, 6 runs (104 atoms): 196 to 288 s each on 16 vCPUs (AMD EPYC).", "melt and quench of the insulator on the channel with PET-MAD, 10 runs (217 atoms): 810 to 1,331 s each on 16 vCPUs (AMD EPYC, Intel Xeon).", "r²SCAN relaxation of the stack in our DFT code, 10 runs (217 atoms): 158 to 389 s each on 16 vCPUs (AMD EPYC, Intel Xeon)."]}